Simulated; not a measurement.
{"formula": "Gd2Au2Sn", "space_group": "P4/mbm", "property": "band gap", "method": {"name": "HSE06, without phonons or spin–orbit coupling", "program": "dft", "known_error": "In our tests HSE06 closed several narrow gaps, of up to 0.3 eV, and an optical one of 0.75 eV. A zero can also be false where the real crystal has a lower symmetry."}, "notes": ["The remaining notes are on the crystal's structure and ground state.", "r²SCAN can choose the wrong magnetic order in a metal."], "caution": "The crystal's structure or ground state is in some doubt; see the notes after the results.", "structure": {"cell": {"a": 7.917, "c": 3.83}, "sites": [["Gd", "4g", 0.1717, 0.6717, 0], ["Au", "4h", 0.3736, 0.8736, 0.5], ["Sn", "2b", 0, 0, 0.5]], "relaxed_in": "r²SCAN", "starting_structure": "a calculated one from the Materials Project"}, "values": {"band_gap_eV": 0.0}, "ground_state": {"method": "r²SCAN", "program": "dft", "energy_above_hull_meV_per_atom": 35, "band_gap_eV": 0.0, "band_gap_with_spin_orbit_eV": 0.0, "magnetic_order": "antiferromagnetic"}, "notes_on_the_results": {"notes": ["The remaining notes are on the crystal's structure and ground state.", "In its magnetic order, a distortion shifts atoms by up to 0.01 Å, which is averaged out in the structure that is given."]}, "run_times": {"this_property": ["HSE06 single point with band energies, 2 runs (20 atoms, 45 k-points, bands at 8 k-points, spin-polarised): 14 to 16 min each on 32 vCPUs (AMD EPYC).", "PBEsol+U single point, 2 runs (20 atoms, 2×2×2 k-mesh, spin-polarised): 25 s each on 4 vCPUs (AMD EPYC).", "PBEsol+U search for the lowest filling of the orbitals (20 atoms, 2×2×2 k-mesh, spin-polarised, light settings): 2.2 min on 4 vCPUs (AMD EPYC).", "Together these used 16 vCPU-hours."]}}